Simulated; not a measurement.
{"fragment": "CH2CCH", "formula": "C3H3", "face": "PtSi(011)", "about": "Part of a network of reactions for the thermal atomic layer deposition of PtSi on itself. The slab was cut from the crystal at rev-vdW-DF2's lattice (a = 5.657, b = 3.626, c = 5.967 Å), and is 8.2 Å thick, with its lowest 50% of atoms held and Si outermost. In rev-vdW-DF2 it had the lowest surface energy of 37 endings of 9 low-index faces that aren't polar, each in its smallest cell, at chemical potentials midway between those of the film's equilibria with its two neighbouring solids. In rev-vdW-DF2's tests of this slab with Cl, CO and an adatom, a finer k-mesh than the energies' moved an energy of adsorption by up to 0.02 eV (1.4%), and more held layers by 0.11 eV (9.7%), where the percentages are of those energies' mean size.", "method": "Plane-wave PAW DFT. rev-vdW-DF2 made the structures and vibrations, from starts that learned potentials proposed, and r²SCAN+rVV10, optB88-vdW and RPBE are single points on those structures. optB88-vdW is close kin to rev-vdW-DF2, so their agreement shows little, and RPBE has no dispersion, so it binds large fragments too weakly. A star marks what is adsorbed. Each fragment is alone in its cell on a clean face, where a film that grows is crowded and rough. Energies are electronic, with no zero-point energy unless they say so. The slab is Pt48Si48, with its lowest 48 atoms held, in a cell of 1.58 nm² by 25 Å, with a dipole correction. Its k-mesh is 2×2 shifted for structures and 2×2 shifted for energies, which are extrapolated from a Gaussian smearing of 0.2 eV. Each energy had a search for lower electronic states. rev-vdW-DF2's also tested for a magnet, and the other methods have spin only where it found one. Free molecules and solids were relaxed in rev-vdW-DF2 too, in cells and meshes of their own, and each method has one cutoff for them and the slab. Atoms count as bonded within 1.22 times the sum of their covalent radii plus 0.1 Å, and hollows of different stacking aren't told apart. Wavenumbers are with the slab held still, so by the reduced mass the stretch of a bond to one of its atoms is too low, by up to about half where that atom is much the lighter.", "search": "The learned potential PET-MAD relaxed 112 starts, which were made by docking it at random sites. It then tried 64 changes to the lowest. Another learned potential relaxed 144 more starts. DFT relaxed 5 of the proposed structures.", "known_errors": ["Against 9 binding energies of H, O and small molecules on Ru, Rh and Ir, derived from measurements, the mean absolute error was 0.33 eV (29% of the mean size) in rev-vdW-DF2, 0.49 (43%) in r²SCAN+rVV10, 0.33 (29%) in optB88-vdW and 0.29 (25%) in RPBE. In rev-vdW-DF2, all of them were too strong. RPBE's error is mostly that of NH₃ and two alkanes, which it binds too weakly or not at all. In rev-vdW-DF2, 7 differences between them of over 0.2 eV (0.61 on average) were 25% off, and 100% had the right sign. So rev-vdW-DF2 missed our pass mark (0.2 eV and 25%, with differences under 50% off and 85% right in sign). Trends between faces are barely tested. No measured case had a halogen, a precursor or a large ligand, or was on Mo or a compound.", "A random 75 early fragments were searched again, about three times as hard and from another seed. In rev-vdW-DF2 that found a state over 0.1 eV lower (3% of a mean formation energy) in 6 of them, by at most 0.8 eV. The larger ones among them had had about 50 to 65 starts on PET-MAD, where later ones have 112."], "formation_energy_eV": {"reaction": "3 CH4(g) → CH2CCH* + 4.5 H2(g)", "rev-vdW-DF2": 3.6, "r²SCAN+rVV10": 3.86, "optB88-vdW": 3.59, "RPBE": 4.31, "range": "0.72 eV, 19% of their mean size (0.27 eV without RPBE)", "signs": "agree"}, "in_rev-vdW-DF2": {"bonded": "C to 1 Pt and 1 Si; C to 1 Si", "bonds_to_the_slab_Å": {"C1–Si(s)": [1.86], "C1–Pt(s)": [2.33], "C3–Si(s)": [1.89]}, "own_bonds_Å": {"C1–H2": 1.1, "C1–C3": 1.49, "C3–C4": 1.34, "C4–H5": 1.09, "C4–H6": 1.09}, "bader_charge_e": -1.37, "bader_charges_e": {"C1": -0.81, "H2": 0.06, "C3": -0.65, "C4": -0.04, "H5": 0.03, "H6": 0.03}, "work_function_eV": {"clean": 5.07, "with_it": 4.85}, "d_band_centre_of_the_bonded_atoms_when_clean_eV": -3.52, "largest_move_of_a_slab_atom_Å": 0.17, "poses_and_their_eV_above_it_on_the_structures_mesh": [["C to 1 Pt and 1 Si; C to 1 Si", 0.0], ["C to 1 Pt and 1 Si; C to 1 Si", 0.02], ["C to 1 Si (×2)", 0.08], ["C to 1 Si (×2); C to 1 Pt and 1 Si", 0.13]], "structure_Å": "C1 0.00 0.00 1.12; H2 0.86 -0.28 1.75; C3 -1.33 -0.49 1.58; C4 -1.70 -0.75 2.84; H5 -2.67 -1.19 3.08; H6 -1.04 -0.53 3.69; Pt(s) 0.09 -0.90 -1.03; Si(s) 0.12 1.45 -0.04; Si(s) -2.16 -0.98 -0.06"}, "run_times": ["a search for a fragment's poses with the learned potential PET-MAD (102 atoms): 626 s on 16 vCPUs (AMD EPYC).", "relaxations with a learned potential, and not DFT (102 atoms): 23 s on one shared H100.", "rev-vdW-DF2 relaxation of a slab, 6 runs (96 to 102 atoms): 43 to 216 s each on 16 vCPUs (AMD EPYC, Intel Xeon).", "rev-vdW-DF2 single point on a slab, with a search for lower electronic states, 3 runs (96 to 102 atoms): 25 to 309 s each on 16 vCPUs (AMD EPYC).", "r²SCAN+rVV10 single point on a slab, with a search for lower electronic states, 2 runs (96 to 102 atoms): 137 to 189 s each on 16 vCPUs (AMD EPYC).", "optB88-vdW single point on a slab, with a search for lower electronic states, 2 runs (96 to 102 atoms): 42 to 78 s each on 16 vCPUs (AMD EPYC, Intel Xeon).", "RPBE single point on a slab, with a search for lower electronic states, 2 runs (96 to 102 atoms): 25 to 34 s each on 16 vCPUs (AMD EPYC).", "rev-vdW-DF2 force constants of an adsorbate by finite differences in the DFT code (102 atoms): 2,979 s on 16 vCPUs (Intel Xeon)."]}